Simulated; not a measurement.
{"formula": "YFe", "space_group": "Cmcm", "property": "relaxed structure and formation energy", "method": {"name": "r²SCAN", "program": "dft", "known_error": "On magnetic metals in our tests, it missed measured formation enthalpies by 0.08 eV per atom and volumes by 2% on average. Its competing phases and elements may have used any of our builds. Put on one zero, their energies agreed within 0.13 meV per atom in nine of ten, but about one magnetic run in fifty ended in another state."}, "notes": ["A learned potential took the relaxation's first steps, and DFT finished it. No distortion of lower symmetry was looked for, except any that an order of spins or orbitals brings, so the crystal may be unstable against one.", "The hull is built from a list of measured and predicted phases of these elements, in the same method. Most of those were relaxed by a learned potential and then loosely by DFT, which in a few left the potential's cell as it was.", "In our tests the cohesive energies of 22 transition metals missed by 0.4 eV per atom on average, and a compound carries its elements' errors in proportion.", "The states at the Fermi level are averaged over about 0.1 eV.", "The formation energy is relative to hcp Y (ferromagnetic in r²SCAN, unlike the real metal; the moments lower that metal by about 40 meV per Y atom) and ferromagnetic bcc Fe.", "r²SCAN puts the magnetic metals Cr, Fe and Co too low in energy beside many of their compounds, so one that has been made can seem unstable, most of all where that element is among its competing phases. In our tests, the formation energies of CoSb, Co₂P, Zr₂Co, HfCo₂, FeGe, FeSi and Cr₃Si lay about 0.1 to 0.2 eV per atom above measured ones, but those of Pt's alloys with Cr or Fe (CrPt₃, FePt, FePt₃ and Fe₃Pt) lay about as far below.", "r²SCAN can give a metal moments that are too large, or that the real one lacks, and can choose the wrong order."], "structure": {"cell": {"a": 3.883, "b": 11.034, "c": 4.119}, "sites": [["Y", "4c", 0, 0.1462, 0.25], ["Fe", "4c", 0, 0.4419, 0.25]], "relaxed_in": "r²SCAN", "before_relaxation": {"source": "a calculated one from the Open Quantum Materials Database", "space_group": "Cmcm", "cell": {"a": 4.222, "b": 10.098, "c": 3.836}, "sites": [["Y", "4c", 0, 0.1451, 0.25], ["Fe", "4c", 0, 0.4542, 0.25]]}}, "values": {"formation_energy_eV_per_atom": 0.115, "energy_above_hull_meV_per_atom": 126, "cohesive_energy_eV_per_atom": 4.28, "band_gap_eV": 0.0, "states_at_fermi_level_per_eV_per_atom": 0.75, "unenhanced_sommerfeld_coefficient_mJ_per_K2_per_mol_of_atoms": 1.76, "density_g_per_cm3": 5.45, "volume_Å3_per_atom": 22.06, "magnetic_order": "antiferromagnetic", "kind_of_order_is_decided_in_this_method": true, "net_moment_μB_per_formula_unit": 0.0, "dimensions_of_bonding": 3, "is_polar": false, "nearest_neighbours_Å": {"Fe–Fe": 2.43, "Y–Fe": 2.97}, "neighbours": {"Y": "7 Fe (2 at 2.97, 4 at 2.99 and 1 at 3.26 Å) and 4 Y at 3.64 Å", "Fe": "2 Fe at 2.43 Å (116° apart) and 7 Y (2 at 2.97, 4 at 2.99 and 1 at 3.26 Å)"}, "lowest_mixture_of_other_formulas": [{"formula": "Y6Fe23", "space_group": "Fm-3m", "share_of_atoms": 0.63, "formation_energy_eV_per_atom": -0.017, "structure_is_from": "the Materials Project"}, {"formula": "Y", "share_of_atoms": 0.37}], "energy_above_that_mixture_meV_per_atom": 126}, "notes_on_the_results": {"notes": ["Another structure of this formula, one built by analogy in space group Pnma, lies 1 meV per atom below the crystal, which counts as a tie, and has nearly the same volume."]}, "run_times": {"relaxation_and_ground_state": ["The learned potential PET-OMat, first guess at the structure, which DFT may not use (4 atoms): 8 s on 4 vCPUs (AMD EPYC).", "r²SCAN single point, 14 runs: from 6 s (4 atoms, 120 k-points, spin-polarised) to 22 s (8 atoms, 210 k-points, spin-polarised, light settings) on 4 vCPUs (Intel Xeon), summing to 3.5 min.", "r²SCAN single point, 8 runs (8 atoms, spin-polarised): from 8 s (320 k-points, light settings) to 19 s (486 k-points) on 16 vCPUs (Intel Xeon), summing to 95 s.", "r²SCAN relaxation, 6 runs (spin-polarised): from 8 s (4 atoms, 480 k-points, 2 steps) to 29 s (8 atoms, 288 k-points, 7 steps) on 16 vCPUs, summing to 1.9 min.", "r²SCAN relaxation, 2 runs (4 atoms): 15 s (448 k-points, 4 steps) and 22 s (480 k-points, 7 steps) on 4 vCPUs (Intel Xeon).", "r²SCAN single point (4 atoms, 420 k-points, spin-polarised, light settings): 23 s on 4 vCPUs (Intel Xeon).", "r²SCAN single point with band energies (8 atoms, 486 k-points, bands at 219 k-points, spin-polarised): 27 s on 16 vCPUs (Intel Xeon).", "Together these used 82 vCPU-minutes."]}}